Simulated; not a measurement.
{"formula": "ThPSe", "space_group": "P4/nmm", "property": "surface energy and work function", "of": {"face": "(1 0 2)", "termination": "ThP, with 2 Se at 0.73 Å beneath it as cut"}, "method": {"name": "r²SCAN on a slab", "program": "dft", "known_error": "In our r²SCAN tests, work functions were 0.2 eV too low on average and up to 0.7 (37 faces of 16 crystals), and five elements' mean surface energies within 21% of measurement; compounds' are untested."}, "notes": ["The surface stress is rough: in our test on one face of a metal, it went from 0.8 to 1.9 N/m with the mesh and the thickness.", "The cut breaks 12.5 Th–Se (3.06 to 3.20 Å) and 4.2 Th–P (2.93 Å) bonds per nm², besides 4.2 P–P (2.90 Å) contacts, for the two new faces together.", "The slab is bare and stoichiometric. A learned potential (PET-OMat) chose its cut and starting positions, from which r²SCAN relaxed it, with its middle held. A reconstruction may have been missed, and no other thickness was tried.", "The values leave out spin–orbit coupling.", "The remaining notes are on the crystal's structure and ground state.", "A real form can lie above another if it is made at high pressure or temperature. DFT can also misrank two forms, as r²SCAN puts rutile above anatase, and hcp Co above bcc."], "caution": "Some of these results are doubtful; see the notes after them.", "values": {"surface_energy_J_per_m2": 0.85, "work_function_eV": 3.56, "tensile_surface_stress_averaged_over_directions_N_per_m": -0.7, "outer_atoms_move_out_from_slab_middle_A": {"P": -0.2, "Th": -0.44}}, "structure": {"origin_choice": 2, "cell": {"a": 4.094, "c": 8.398}, "sites": [["Th", "2c", 0.25, 0.25, 0.2504], ["P", "2a", 0.75, 0.25, 0], ["Se", "2c", 0.25, 0.25, 0.6311]], "relaxed_in": "r²SCAN", "starting_structure": "a calculated one from the Materials Project", "slab": {"atoms": 30, "thickness_A": 14.7, "surface_cell": {"a": 4.09, "b": 11.73, "gamma": 90.0}}}, "ground_state": {"method": "r²SCAN", "program": "dft", "energy_above_hull_meV_per_atom": 53, "magnetic_order": "none"}, "notes_on_the_results": {"notes": ["Relaxed in a learned potential, the crystal itself gains a little by distorting, which may have lowered this surface energy by up to 0.07 J/m².", "The remaining notes are on the crystal's structure and ground state.", "The crystal lies 53 meV per atom above another structure of this formula, one from our own calculations in space group P2_1/c."]}, "run_times": {"this_property": ["The learned potential PET-OMat, first guess at the structure, which DFT may not use (6 atoms): 7 s on 4 vCPUs (AMD EPYC).", "The learned potential PET-OMat, screening and relaxations of candidate slabs, 3 runs (at most 112 atoms): from 59 s (1 face) to 95 s (12 faces) on 16 vCPUs (AMD EPYC), summing to 3.8 min.", "r²SCAN relaxation in a fixed cell, 3 runs (cell with vacuum): from 10 s (12 atoms, 81 k-points, 4 steps) to 2.1 min (24 atoms, 36 k-points, 6 steps) on 16 vCPUs (Intel Xeon), summing to 3.4 min.", "r²SCAN single point, 4 runs: from 42 s (6 atoms, 1,568 k-points) to 65 s (6 atoms, 1,610 k-points) on 4 vCPUs (Intel Xeon), summing to 3.7 min.", "r²SCAN single point, 2 runs (cell with vacuum): 63 s (30 atoms, 70 k-points) and 71 s (24 atoms, 84 k-points) on 16 vCPUs (Intel Xeon).", "Together these used 2.8 vCPU-hours.", "These runs were for 3 cuts of its faces together."]}}